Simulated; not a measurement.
{"formula": "KRhIO6", "space_group": "P312", "property": "band gap", "method": {"name": "HSE06, without phonons or spin–orbit coupling", "program": "dft", "known_error": "In our one test on a magnet of a 4d or 5d metal HSE06's gap was about 2 eV wider than the measured one, and in 44 magnetic insulators of 3d metals it missed by 0.7 eV on average."}, "notes": ["The least direct gap is taken within one spin.", "Spin–orbit coupling, which is left out, may change this gap.", "An atomic sphere holds only a third to three quarters of a 4d or 5d ion's spin.", "The remaining notes are on the crystal's structure and ground state.", "The magnetic orders were compared without spin–orbit coupling, which is strong on Rh, and can change which is lowest.", "r²SCAN can choose the wrong magnetic order, or give one to a crystal that really has none."], "caution": "The crystal's structure or ground state is in some doubt; see the notes after the results.", "values": {"band_gap_eV": 1.83, "gap_type": "indirect", "valence_top_at": "M", "conduction_bottom_at": "Γ", "least_direct_gap_eV": 1.88, "least_direct_gap_at": "M", "band_gap_with_spin_orbit_eV": null, "sizes_of_the_largest_moments_within_atomic_spheres_μB": {"Rh": 0.53, "O": 0.13}}, "structure": {"cell": {"a": 5.168, "c": 6.005}, "sites": [["K", "1a", 0, 0, 0], ["Rh", "1d", "1/3", "2/3", 0.5], ["I", "1f", "2/3", "1/3", 0.5], ["O", "6l", 0.3818, 0.0116, 0.6793]], "relaxed_in": "r²SCAN", "starting_structure": "a calculated one, made by putting other elements into a structure from the Materials Project or the Crystallography Open Database and relaxing it with the learned potential PET-OMat"}, "ground_state": {"method": "r²SCAN", "program": "dft", "energy_above_hull_meV_per_atom": 41, "band_gap_eV": 0.4, "band_gap_with_spin_orbit_eV": 0.39, "magnetic_order": "ferromagnetic", "kind_of_order_is_decided_in_this_method": false}, "notes_on_the_results": {"notes": ["Both edges belong to the minority spin.", "HSE06 with spin–orbit coupling isn't set up here for magnets. The change that the coupling makes in r²SCAN would leave a gap of 1.83 eV, but what it does to this partly filled shell there needn't hold in HSE06.", "The remaining notes are on the crystal's structure and ground state.", "The magnetic order is undecided, since the lowest states are too close to rank with confidence.", "A distortion to a lower symmetry strains the crystal by up to 1.7% and shifts atoms by up to 0.06 Å, which is averaged out in the structure that is given."]}, "run_times": {"this_property": ["HSE06 single point with band energies (9 atoms, 48 k-points, bands at 4 k-points, spin-polarised): 42 s on 16 vCPUs (Intel Xeon)."]}}